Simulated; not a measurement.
{"material": "amorphous Hf₆₆Ta₂₈Ti₆ oxide", "family": "amorphous high-κ oxides", "design": {"base": "Hf", "second": "Ti", "second_percent": 6, "third": "Ta", "third_percent": 28, "fourth": null, "fourth_percent": 0, "nitrogen": 0}, "nominal_atomic_percent": {"Hf": 21.02, "O": 68.15, "Ta": 8.92, "Ti": 1.91}, "method": "One cell of this glass, which learned potentials quenched from the melt and DFT then relaxed. One cell's values scatter about the glass's. Springs kept the hot anions from pairing. So fast a quench leaves more disorder than a real glass has, and the composition may really crystallise or unmix. VASP then calculated the cells in r²SCAN+rVV10 at one k-point, without spin. A cell counts as relaxed if no force is over 0.15 eV/Å. A learned potential proposes how the ions follow a strain or a field, and directions in which it slides are pinned. That can leave one cell's modulus a fifth too high. The moduli are Voigt's averages, an upper bound. Neighbours are counted within 1.32 times the cation's usual distance to its three nearest anions, and their means are over the cations. The mean bond length averages each kind of bond's median. The formation energy is from the elements' crystals and molecules, whose runs had their own cutoff and k-meshes, with no correction. The electrons' responses are plain r²SCAN's. The spectrum is of independent electrons on a finer mesh, with the empty bands raised by HSE06's shift. Tauc's line is fitted where α is 30,000 to 200,000 per cm, and no gap is given where it ends well below the cells' lowest transitions. The index is at 633 nm, from ε∞ in a finite field, with that spectrum's dispersion.", "check_against_measurements": {"summary": "Against measurements on dense films and bulk glasses of oxides and oxynitrides, this method's mean error, and its root-mean-square error in a change, were: density 1% low and 5% (45 cases); Young's modulus 18% low and 21% (29 cases); index 1% high and 3% (34 cases); dielectric constant κ 3% low and 37% (76 cases); Tauc gap 13% low and 23% (31 cases, and 1 with no value). Over amorphous materials of all sorts, they were 1% high and 2% for 50 bond lengths, and 1% high and 13% for 53 coordination numbers. No formation energy or thermal conductivity was compared.", "properties": {"density": {"bar": "met", "least_change_taken_as_resolved": "12%"}, "Young's modulus": {"bar": "missed, with an error in a change of 21% (23% among films), against a bar of 11% and 64% for predicting no change", "least_change_taken_as_resolved": "26%"}, "refractive index": {"bar": "missed, with an error in a change of 4.1% among films, against a bar of 3.5% and 19% for predicting no change", "least_change_taken_as_resolved": "7%"}, "dielectric constant κ": {"bar": "missed, with an error in a change of 37% (45% among films), against a bar of 15% and 90% for predicting no change", "least_change_taken_as_resolved": "57%"}, "Tauc gap": {"bar": "missed, with an error in a change of 23%, against a bar of 9% and 39% for predicting no change", "least_change_taken_as_resolved": "26%"}, "mean bond length": {"bar": "missed, with an error in a change of 2.7% among films, against a bar of 2% and 22% for predicting no change", "least_change_taken_as_resolved": "4%"}, "mean coordination number": {"bar": "missed, with an error in a change of 13% (15% among films), against a bar of 10% and 69% for predicting no change", "least_change_taken_as_resolved": "17%"}}}, "atoms_in_the_cell": {"Hf": 21, "O": 68, "Ta": 8, "Ti": 3}, "density_g_per_cm3": 8.021, "youngs_modulus_gpa": 114.989, "mean_coordination": 5.938, "mean_bond_length_angstrom": 2.049, "formation_energy_ev_per_atom": -3.492, "bulk_modulus_gpa": 84.404, "shear_modulus_gpa": 45.167, "failures": [], "structure_from_the_learned_potential": {"cubic_cell_side_angstrom": 11.006, "positions_angstrom": {"Hf": [[10.322, 4.237, 9.658], [5.113, 2.293, 2.797], [1.648, 3.12, 1.333], [2.455, 8.908, 9.113], [2.382, 6.24, 6.709], [7.131, 1.274, 0.035], [5.466, 6.92, 7.9], [10.951, 1.45, 4.376], [2.621, 4.533, 9.284], [2.778, 2.457, 6.134], [2.066, 8.503, 1.566], [3.384, 0.311, 0.596], [10.583, 7.058, 7.829], [5.705, 9.158, 1.414], [8.194, 2.68, 4.599], [4.917, 8.247, 4.762], [5.69, 0.722, 5.9], [0.043, 4.735, 4.635], [8.626, 1.365, 7.768], [3.158, 10.758, 3.752], [1.302, 1.077, 9.006]], "O": [[8.763, 7.502, 1.069], [4.872, 6.374, 3.863], [5.442, 10.981, 10.628], [4.614, 8.733, 8.715], [7.06, 4.95, 1.19], [4.689, 0.1, 2.32], [6.184, 6.233, 9.656], [4.689, 2.066, 7.077], [6.221, 4.827, 7.439], [9.085, 10.34, 7.614], [2.864, 6.676, 1.763], [1.164, 3.137, 8.938], [6.709, 8.598, 10.738], [6.985, 2.222, 9.173], [8.801, 1.812, 0.864], [9.038, 0.873, 3.646], [8.874, 5.403, 10.413], [9.505, 8.026, 6.316], [1.632, 8.201, 10.659], [3.871, 9.202, 0.627], [1.088, 2.982, 5.182], [8.853, 4.478, 5.548], [2.076, 1.081, 7.215], [7.262, 10.656, 1.606], [7.841, 6.511, 3.508], [1.482, 0.26, 4.631], [9.64, 1.592, 6.024], [2.852, 4.274, 7.02], [10.2, 1.151, 9.238], [4.487, 10.199, 5.369], [9.805, 8.203, 9.335], [0.657, 10.088, 8.819], [8.875, 5.964, 7.866], [2.93, 10.84, 9.597], [1.492, 7.888, 7.586], [7.395, 10.374, 5.449], [4.001, 1.671, 4.621], [0.326, 5.765, 6.371], [6.502, 7.786, 6.063], [6.348, 10.869, 7.68], [7.226, 2.357, 6.481], [6.246, 9.102, 3.419], [0.224, 8.316, 2.283], [6.552, 1.216, 4.036], [0.333, 1.59, 2.324], [4.35, 3.468, 9.341], [10.424, 6.042, 3.353], [1.588, 4.317, 2.964], [7.967, 10.751, 9.776], [0.598, 5.663, 9.067], [10.847, 3.276, 0.315], [6.719, 3.757, 3.667], [7.189, 8.352, 8.304], [10.31, 10.493, 0.337], [3.268, 2.031, 1.837], [6.001, 7.1, 1.558], [5.922, 2.35, 1.064], [1.571, 1.379, 0.031], [9.952, 3.237, 3.786], [4.054, 7.28, 6.326], [2.228, 5.983, 4.707], [2.121, 10.51, 1.948], [3.507, 6.271, 8.573], [2.473, 4.463, 0.204], [9.185, 3.364, 8.196], [3.31, 8.745, 3.52], [8.988, 9.141, 3.642], [4.447, 4.248, 2.662]], "Ta": [[7.4, 6.44, 0.049], [6.435, 5.572, 2.878], [3.125, 5.52, 3.108], [9.872, 10.028, 9.576], [7.993, 8.975, 6.66], [9.582, 7.57, 2.712], [6.152, 9.786, 9.283], [7.732, 10.521, 3.442]], "Ti": [[8.141, 4.568, 7.176], [5.65, 3.144, 8.229], [10.497, 1.33, 0.739]]}}, "structure_relaxed_by_dft": {"cubic_cell_side_angstrom": 10.999, "positions_angstrom": {"Hf": [[10.315, 4.217, 9.643], [5.119, 2.298, 2.793], [1.637, 3.107, 1.34], [2.468, 8.908, 9.109], [2.387, 6.231, 6.709], [7.119, 1.267, 0.034], [5.47, 6.916, 7.883], [10.944, 1.453, 4.389], [2.596, 4.557, 9.299], [2.787, 2.458, 6.127], [2.049, 8.505, 1.564], [3.389, 0.318, 0.597], [10.591, 7.048, 7.825], [5.698, 9.168, 1.399], [8.196, 2.675, 4.591], [4.911, 8.246, 4.756], [5.694, 0.741, 5.894], [0.073, 4.727, 4.635], [8.585, 1.343, 7.762], [3.169, 10.759, 3.748], [1.299, 1.078, 9.01]], "O": [[8.746, 7.517, 1.087], [4.859, 6.374, 3.853], [5.437, 10.956, 10.634], [4.615, 8.742, 8.694], [7.034, 4.944, 1.171], [4.696, 0.097, 2.319], [6.184, 6.246, 9.638], [4.689, 2.086, 7.068], [6.208, 4.828, 7.433], [9.081, 10.309, 7.595], [2.847, 6.681, 1.76], [1.155, 3.138, 8.953], [6.715, 8.592, 10.719], [6.959, 2.229, 9.169], [8.783, 1.822, 0.872], [9.044, 0.868, 3.637], [8.873, 5.401, 10.407], [9.523, 7.994, 6.294], [1.62, 8.202, 10.648], [3.859, 9.198, 0.628], [1.086, 2.979, 5.197], [8.858, 4.454, 5.552], [2.105, 1.094, 7.232], [7.271, 10.646, 1.587], [7.828, 6.503, 3.515], [1.514, 0.298, 4.648], [9.622, 1.57, 6.02], [2.84, 4.266, 7.041], [10.187, 1.135, 9.197], [4.501, 10.195, 5.364], [9.786, 8.189, 9.324], [0.668, 10.078, 8.811], [8.889, 5.934, 7.871], [2.936, 10.842, 9.596], [1.496, 7.882, 7.592], [7.387, 10.383, 5.448], [4.023, 1.676, 4.613], [0.336, 5.762, 6.377], [6.509, 7.767, 6.041], [6.362, 10.912, 7.681], [7.217, 2.35, 6.457], [6.238, 9.107, 3.405], [0.21, 8.323, 2.296], [6.558, 1.207, 4.016], [0.334, 1.59, 2.332], [4.319, 3.461, 9.359], [10.421, 6.039, 3.364], [1.577, 4.306, 2.961], [7.96, 10.763, 9.748], [0.608, 5.653, 9.066], [10.832, 3.256, 0.308], [6.711, 3.744, 3.647], [7.184, 8.36, 8.272], [10.302, 10.491, 0.329], [3.259, 2.021, 1.856], [5.994, 7.104, 1.553], [5.884, 2.336, 1.036], [1.569, 1.374, 0.04], [9.96, 3.235, 3.789], [4.059, 7.272, 6.313], [2.237, 5.941, 4.715], [2.123, 10.508, 1.952], [3.51, 6.277, 8.572], [2.467, 4.466, 0.229], [9.169, 3.337, 8.196], [3.31, 8.739, 3.517], [8.967, 9.124, 3.694], [4.446, 4.243, 2.648]], "Ta": [[7.399, 6.447, 0.044], [6.416, 5.568, 2.864], [3.12, 5.512, 3.097], [9.87, 10.018, 9.551], [8.007, 8.953, 6.615], [9.563, 7.563, 2.736], [6.164, 9.781, 9.263], [7.718, 10.519, 3.437]], "Ti": [[8.135, 4.549, 7.174], [5.619, 3.159, 8.245], [10.477, 1.323, 0.757]]}}, "run_times": ["melt and quench on the learned potential PET-MAD-S 1.6 (with VASP's single points, to correct its pressure), 6 runs (97 to 104 atoms): 7,243 to 13,812 s each on 4 vCPUs (AMD EPYC).", "r²SCAN+rVV10 relaxation in VASP, 6 runs (97 to 104 atoms): 381 to 7,784 s each on 16 vCPUs (AMD EPYC, Intel Xeon).", "r²SCAN response to a field in VASP, 4 runs (97 to 104 atoms): 888 to 3,550 s each on 16 vCPUs (AMD EPYC, Intel Xeon).", "r²SCAN+rVV10 force constants in VASP, 4 runs (97 to 104 atoms): 687 to 1,186 s each on 16 vCPUs (AMD EPYC, Intel Xeon).", "r²SCAN+rVV10 elastic constants in VASP, 6 runs (97 to 104 atoms): 1,198 to 3,466 s each on 16 vCPUs (AMD EPYC, Intel Xeon).", "HSE06 levels in VASP, 4 runs (97 to 104 atoms): 235 to 416 s each on 16 vCPUs (AMD EPYC, Intel Xeon).", "r²SCAN optical spectrum in VASP, 4 runs (97 to 104 atoms): 751 to 966 s each on 16 vCPUs (AMD EPYC)."]}